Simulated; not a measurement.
{"formula": "Ba2CdB6O12", "space_group": "R-3", "property": "surface energy and band edges", "of": {"face": "(0 0 0 1)", "termination": "Ba, with 3 O at 0.66 Å beneath it as cut"}, "method": {"name": "r²SCAN on a slab, with HSE06 for the band edges that are marked so", "program": "dft", "known_error": "In our tests on ten faces, ionisation energies were on average 0.4 eV off in HSE06 and 0.8 in r²SCAN, and up to 1.1 and 1.7 too low (MgO), and seven faces' affinities 0.3 and 0.4 eV off on average, and up to 0.9 and 1.2; the surface energy is untested."}, "notes": ["The band edges are the crystal's own, and leave out the face's states in the gap.", "The cut breaks 13.5 Ba–O (2.77 Å) bonds per nm², for the two new faces together.", "The slab is bare and stoichiometric. A learned potential (PET-OMat) chose its cut and starting positions, from which r²SCAN relaxed it, with its middle held. A reconstruction may have been missed.", "The remaining notes are on the crystal's structure and ground state.", "The gap in r²SCAN is typically 20 to 30% too narrow, by our tests."], "caution": "Some of these results are doubtful; see the notes after them.", "values": {"surface_energy_J_per_m2": 0.51, "ionisation_energy_eV": 5.54, "electron_affinity_eV": 0.4, "ionisation_energy_hse06_eV": 6.35, "electron_affinity_hse06_eV": 0.1, "filled_surface_states_above_valence_top_eV": 0.14, "tensile_surface_stress_averaged_over_directions_N_per_m": -0.3, "outer_atoms_move_out_from_slab_middle_A": {"Ba": -0.56}}, "structure": {"cell": {"a": 7.161, "c": 17.268}, "sites": [["Ba", "6c", 0, 0, 0.2092], ["Cd", "3a", 0, 0, 0], ["B", "18f", 0.0478, 0.2187, 0.5861], ["O", "18f", 0.0008, 0.2488, 0.9141], ["O", "18f", 0.0455, 0.211, 0.4119]], "relaxed_in": "r²SCAN", "starting_structure": "a calculated one from the Materials Project", "slab": {"atoms": 63, "thickness_A": 17.3, "surface_cell": {"a": 7.16, "b": 7.16, "gamma": 120.0}}}, "ground_state": {"method": "r²SCAN", "program": "dft", "energy_above_hull_meV_per_atom": 0, "magnetic_order": "none"}, "notes_on_the_results": {"notes": ["Another cut of this face, which the learned potential puts about as low or lower, wasn't calculated to the end or failed a check."]}, "run_times": {"this_property": ["The learned potential PET-OMat, first guess at the structure, which DFT may not use (21 atoms): 9 s on 4 vCPUs (AMD EPYC).", "The learned potential PET-OMat, screening and relaxations of candidate slabs, 4 runs: from 3.5 min (at most 128 atoms, 1 face) to 15 min (at most 128 atoms, 13 faces) on 16 vCPUs, summing to 32 min.", "r²SCAN relaxation in a fixed cell, 8 runs (cell with vacuum): from 11 s (42 atoms, 9 k-points, 7 steps) to 1.7 min (126 atoms, 6 k-points, 6 steps) on 16 vCPUs (AMD EPYC), summing to 6.4 min.", "r²SCAN single point, 9 runs: from 9 s (84 atoms, 2 k-points, cell with vacuum) to 44 s (126 atoms, 6 k-points, cell with vacuum) on 16 vCPUs, summing to 3.7 min.", "r²SCAN single point, 6 runs: from 12 s (21 atoms, 45 k-points) to 20 s (42 atoms, 9 k-points, cell with vacuum) on 4 vCPUs (AMD EPYC), summing to 91 s.", "r²SCAN single point with band energies, 4 runs (cell with vacuum): from 13 s (63 atoms, 9 k-points, bands at 8 k-points) to 1.9 min (126 atoms, 6 k-points, bands at 17 k-points) on 16 vCPUs, summing to 4.7 min.", "r²SCAN single point with band energies (21 atoms, 3×3×3 k-mesh, bands at 1 k-point): 4 s on 4 vCPUs (AMD EPYC).", "HSE06 single point with band energies (21 atoms, 3×3×3 k-mesh, bands at 1 k-point): 15 s on 16 vCPUs (AMD EPYC).", "HSE06 single point, 3 runs (cell with vacuum): from 20 s (42 atoms, 4 k-points) to 64 s (84 atoms, 2 k-points) on 16 vCPUs, summing to 1.9 min.", "Together these used 13 vCPU-hours.", "These runs were for 4 cuts of its faces together."]}}